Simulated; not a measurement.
{"formula": "MnF2", "space_group": "P4_2/mnm", "property": "the optical frequencies, with the atoms that move in each", "method": {"name": "lattice dynamics at Γ, starting from the crystal as relaxed in rVV10", "program": "VASP 6.6.1", "run_in": "rVV10", "as_run": ["VASP calculated the vibrations at Γ from displacements in rVV10, for the relaxed crystal, in its magnetic order."], "in_general": "The harmonic frequencies at the zone centre of the primitive cell are calculated in the ground state's own method and magnetic order, for a metal or an insulator. They leave out the longitudinal shift, anharmonicity and the rest of the zone, so they can't show that a crystal is stable. Against 15 or more crystals' measurements, r²SCAN's and HSE06's highest frequency was typically 2 or 3% off, more if soft. Our DFT code gives the force constants, or VASP the forces on displaced atoms, from which our own scripts take them. The scripts impose the crystal's symmetry and the acoustic sum rule, and find the modes."}, "notes": ["VASP calculated the vibrations at Γ from displacements in rVV10, for the relaxed crystal, in its magnetic order."], "values": {"lowest_optical_vibration_at_Γ_in_cm⁻¹": 42, "highest_vibration_at_Γ_without_the_longitudinal_shift_in_cm⁻¹": 452}, "structure": {"cell": {"a": 4.895, "c": 3.329}, "sites": [["Mn", "2a", 0, 0, 0], ["F", "4f", 0.303, 0.303, 0]], "relaxed_in": "rVV10", "starting_structure": "a measured one from the Crystallography Open Database"}, "notes_on_the_results": {"notes": ["Optical vibrations at Γ in cm⁻¹, each with the element that has the largest share of its kinetic energy: 42 (100% F), 109 (78% Mn), 142 (×2, 75% F), 208 (100% F), 214 (×2, 100% F), 246 (×2, 97% Mn), 255 (59% F), 301 (78% F), 309 (100% F), 352 (×2, 82% F), 452 (100% F). In a polar crystal these are the transverse frequencies.", "Each element's frequency in cm⁻¹, if one of its atoms moved in every primitive cell, all in step, with the other atoms held, as a root mean square over sites and directions: Mn 196 and F 256. That leaves out the forces between an atom and its own copies, the nearest 3.3 Å away, so an atom that moved alone could be far faster. The root mean square of all the frequencies at Γ, with the three acoustic ones as zero, is 237 cm⁻¹."]}, "run_times": {"this_calculation": ["VASP, rVV10 forces in one displaced cell for Γ phonons, 5 runs (6 atoms, 180 k-points, spin-polarised): 83 s to 2.7 min each on 16 vCPUs, summing to 9.0 min."]}}